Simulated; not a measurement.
{"formula": "Cs5FeO4", "space_group": "P2_1/c", "property": "surface energy and band edges", "of": {"face": "(1 1 0)", "termination": "Cs, with Cs at 0.27 Å and Cs at 0.45 Å beneath it as cut"}, "method": {"name": "r²SCAN+U+rVV10 (U = 2.5 eV on Fe) on a slab", "program": "dft"}, "notes": ["The cut breaks 14.9 Cs–O (2.71 to 3.57 Å) bonds per nm², for the two new faces together.", "With a U, the d or f electrons at a face may have several states, and no other was sought.", "The slab is bare and stoichiometric. A learned potential (PET-OMat) chose its cut and starting positions, from which r²SCAN+U+rVV10 relaxed it, with its middle held.", "The remaining notes are on the crystal's structure and ground state.", "In our tests on oxides, the gap in r²SCAN with a U missed measured ones by 0.5 eV on average, and was about as often too wide as too narrow.", "r²SCAN+U+rVV10 can choose the wrong magnetic order, or give one to a crystal that really has none."], "caution": "The crystal's structure or ground state is in some doubt; see the notes after the results.", "values": {"surface_energy_J_per_m2": null, "ionisation_energy_eV": null, "electron_affinity_eV": null}, "structure": {"cell": {"a": 11.309, "b": 12.618, "c": 7.189, "beta": 99.65}, "sites": [["Cs", "4e", 0.0037, 0.1399, 0.4234], ["Cs", "4e", 0.1319, 0.0721, 0.9507], ["Cs", "4e", 0.2667, 0.7014, 0.5033], ["Cs", "4e", 0.3525, 0.175, 0.6766], ["Cs", "4e", 0.4955, 0.5762, 0.2475], ["Fe", "4e", 0.2465, 0.5327, 0.8921], ["O", "4e", 0.1102, 0.5975, 0.7453], ["O", "4e", 0.2299, 0.5358, 0.1517], ["O", "4e", 0.258, 0.1135, 0.3215], ["O", "4e", 0.3901, 0.6065, 0.8586]], "relaxed_in": "r²SCAN+U+rVV10 (U = 2.5 eV on Fe)", "starting_structure": "a calculated one from the Materials Project", "slab": {"atoms": 120, "thickness_A": 25.1, "surface_cell": {"a": 7.19, "b": 16.94, "gamma": 96.4}}}, "ground_state": {"method": "r²SCAN+U+rVV10", "program": "dft", "energy_above_hull_meV_per_atom": 0, "magnetic_order": "ferrimagnetic", "kind_of_order_is_decided_in_this_method": false}, "notes_on_the_results": {"notes": ["The slab, or the cell that it's set against, may not have kept the crystal's state of spins and orbitals, since the slab has under a quarter of that cell's gap. More than 3.5 Å below the face, neighbouring atoms move 0.5 Å against each other as the slab relaxes, so it may no longer be a piece of this crystal. So its figures are unreliable, and none is given as a value.", "The remaining notes are on the crystal's structure and ground state.", "The magnetic order is undecided, since the lowest states are too close to rank with confidence.", "The gap depends on the order: in r²SCAN+U+rVV10 and on the same k-points, another state, with opposed spins and no net moment, has a gap that is 0.06 eV wider."], "on_the_method": {"known_error": "None applies, since it gives no value."}}, "run_times": {"this_property": ["The learned potential PET-OMat, first guess at the structure, which DFT may not use (40 atoms): 9 s on 4 vCPUs (Intel Xeon).", "The learned potential PET-OMat, screening and relaxations of candidate slabs, 4 runs: from 2.1 min (at most 96 atoms, 1 face) to 12 min (at most 200 atoms, 7 faces) on 16 vCPUs (AMD EPYC), summing to 25 min.", "r²SCAN+U+rVV10 relaxation in a fixed cell, 5 runs (spin-polarised, cell with vacuum): from 71 s (40 atoms, 6 k-points, 6 steps) to 3.3 min (80 atoms, 6 k-points, 6 steps) on 16 vCPUs (AMD EPYC), summing to 11 min.", "r²SCAN+U+rVV10 relaxation in a fixed cell (120 atoms, 8 k-points, spin-polarised, cell with vacuum, 10 steps): 12 min on 32 vCPUs (Intel Xeon).", "r²SCAN+U+rVV10 single point, 12 runs (spin-polarised): from 28 s (40 atoms, 18 k-points) to 6.0 min (120 atoms, 8 k-points, cell with vacuum) on 16 vCPUs, summing to 20 min.", "r²SCAN+U+rVV10 single point with band energies, 4 runs (spin-polarised): from 29 s (40 atoms, 12 k-points, bands at 1 k-point) to 13 min (120 atoms, 8 k-points, bands at 17 k-points, cell with vacuum) on 16 vCPUs (AMD EPYC), summing to 25 min.", "HSE06 single point with band energies (40 atoms, 6 k-points, bands at 3 k-points, spin-polarised): 5.6 min on 32 vCPUs (Intel Xeon).", "HSE06 single point, 2 runs (40 atoms, spin-polarised, cell with vacuum): 1.9 min (4 k-points) and 4.4 min (6 k-points) on 16 vCPUs (AMD EPYC).", "Together these used 33 vCPU-hours.", "These runs were for 3 cuts of its faces together."]}}